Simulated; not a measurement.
{"material": "amorphous Si₅₁N₄₉ at 2.488 g/cm³", "family": "covalent amorphous films", "design": {"base": "Si", "second": "N", "second_percent": 49, "third": null, "third_percent": 0, "fourth": null, "fourth_percent": 0, "packing": 86}, "nominal_atomic_percent": {"N": 49.0, "Si": 51.0}, "method": "One cell of this glass, which learned potentials quenched from the melt and DFT then relaxed. One cell's values scatter about the glass's. Springs hindered gas molecules from forming while it was hot, and where there is Si they also hinder any O from bonding to C or H. The density is an input. So fast a quench leaves far more dangling bonds than a real film has, and the composition may really crystallise or unmix. VASP then calculated the cells in r²SCAN+rVV10 at one k-point, without spin. A cell counts as relaxed if no force is over 0.15 eV/Å. A learned potential proposes how the ions follow a strain or a field, and directions in which it slides are pinned. That can leave one cell's modulus a fifth too high. The moduli are Voigt's averages, an upper bound. Neighbours are counted within 0.4 Å of the sum of their covalent radii but not across four-membered rings, and their means are over the atoms other than hydrogen. The mean bond length averages each kind of bond's median, and leaves out bonds to hydrogen. The formation energy is from the elements' crystals and molecules, whose runs had their own cutoff and k-meshes, with no correction. The electrons' responses are plain r²SCAN's. The spectrum is of independent electrons on a finer mesh, with the empty bands raised by HSE06's shift. The index is at 633 nm, from ε∞ in a finite field, with that spectrum's dispersion. A defect's absorption can pull a cell's index below √ε∞.", "check_against_measurements": {"summary": "Against measurements on deposited films, at their measured densities, this method's mean error, and its root-mean-square error in a change, were: Young's modulus 15% high and 31% (9 cases, and 4 with no value); index 31% high and 76% (10 cases, and 7 with no value); dielectric constant κ 4% low and 23% (13 cases, and 1 with no value). Over amorphous materials of all sorts, they were 1% high and 2% for 50 bond lengths, and 1% high and 13% for 53 coordination numbers. The index did no better than predicting no change. No formation energy or thermal conductivity was compared.", "properties": {"Young's modulus": {"bar": "missed, with an error in a change of 31%, against a bar of 22% and 143% for predicting no change", "least_change_taken_as_resolved": "37%"}, "dielectric constant κ": {"bar": "missed, with an error in a change of 23%, against a bar of 15% and 40% for predicting no change", "least_change_taken_as_resolved": "27%"}, "mean bond length": {"bar": "missed, with an error in a change of 2.7% among films, against a bar of 2% and 22% for predicting no change", "least_change_taken_as_resolved": "4%"}, "mean coordination number": {"bar": "missed, with an error in a change of 13% (15% among films), against a bar of 10% and 69% for predicting no change", "least_change_taken_as_resolved": "17%"}}, "failed": {"refractive index": "an error in a change of 76%, against a bar of 3.5% and 18% for predicting no change"}}, "atoms_in_the_cell": {"N": 48, "Si": 50}, "density_g_per_cm3": 2.488, "youngs_modulus_gpa": 187.143, "mean_coordination": 3.449, "mean_bond_length_angstrom": 1.855, "formation_energy_ev_per_atom": -0.812, "pressure_gpa": -5.022, "bulk_modulus_gpa": 114.857, "shear_modulus_gpa": 76.171, "failures": [], "structure_from_the_learned_potential": {"cubic_cell_side_angstrom": 11.149, "positions_angstrom": {"N": [[1.82, 7.093, 5.983], [10.755, 10.879, 6.228], [11.113, 6.12, 0.953], [5.668, 3.014, 6.438], [3.874, 3.103, 8.744], [8.105, 4.118, 9.335], [0.302, 6.26, 3.748], [10.796, 3.504, 10.701], [2.59, 1.277, 2.743], [8.396, 9.186, 6.605], [7.53, 9.168, 9.258], [3.234, 2.883, 4.903], [6.035, 9.417, 4.95], [3.513, 9.334, 6.444], [1.441, 8.237, 2.056], [10.358, 3.837, 7.745], [4.401, 0.745, 7.335], [1.883, 1.824, 10.318], [10.587, 8.459, 5.157], [3.405, 7.616, 0.165], [5.927, 7.184, 10.226], [10.137, 10.135, 0.706], [4.872, 0.685, 4.479], [8.643, 10.338, 4.12], [10.442, 5.951, 9.386], [7.927, 6.81, 8.474], [0.893, 3.864, 2.291], [5.677, 5.225, 8.089], [0.244, 1.38, 1.346], [2.039, 4.884, 10.576], [4.352, 0.555, 10.059], [11.003, 8.475, 7.915], [3.412, 6.759, 8.697], [10.138, 4.027, 4.765], [0.393, 10.295, 3.454], [3.564, 9.941, 2.911], [1.044, 7.984, 10.33], [2.244, 0.321, 5.52], [2.373, 10.402, 0.378], [5.792, 7.95, 7.385], [9.016, 7.674, 11.066], [0.282, 1.746, 4.116], [3.172, 4.856, 6.724], [7.08, 0.538, 6.261], [9.794, 8.191, 2.517], [10.49, 6.168, 6.492], [7.982, 4.703, 6.549], [2.107, 10.529, 8.606]], "Si": [[9.711, 4.663, 6.326], [2.264, 3.29, 9.392], [0.526, 4.546, 3.941], [5.087, 7.888, 0.386], [3.307, 0.067, 1.723], [5.17, 6.798, 8.601], [0.055, 6.647, 7.988], [8.075, 1.016, 7.696], [7.661, 7.619, 9.982], [10.584, 6.978, 10.712], [2.649, 0.245, 10.072], [5.168, 10.277, 3.669], [2.141, 3.847, 5.645], [1.104, 2.152, 2.606], [0.747, 2.97, 7.46], [2.334, 6.202, 7.4], [7.117, 3.554, 5.554], [0.716, 9.469, 9.056], [4.973, 8.532, 6.001], [0.238, 6.978, 5.295], [0.663, 0.228, 4.917], [7.268, 2.453, 9.362], [10.009, 9.291, 3.82], [8.956, 8.906, 1.154], [2.029, 9.21, 3.379], [2.556, 6.549, 10.188], [9.843, 2.309, 4.724], [9.886, 4.264, 9.359], [6.355, 9.581, 1.522], [10.236, 1.31, 6.906], [0.675, 4.557, 0.631], [3.247, 1.345, 4.397], [8.701, 0.727, 3.118], [8.053, 10.785, 9.554], [2.905, 8.178, 5.261], [10.569, 0.057, 1.99], [4.567, 4.046, 7.414], [10.291, 10.865, 10.222], [3.02, 10.845, 7.023], [7.45, 1.157, 0.236], [7.448, 8.33, 7.737], [0.19, 1.801, 10.826], [5.258, 0.368, 0.412], [10.172, 9.282, 6.595], [7.414, 5.183, 8.119], [4.861, 1.651, 8.821], [0.079, 7.16, 2.327], [5.476, 1.26, 6.053], [2.063, 8.685, 0.532], [7.53, 10.186, 5.457]]}}, "structure_relaxed_by_dft": {"cubic_cell_side_angstrom": 11.149, "positions_angstrom": {"N": [[1.836, 7.1, 6.002], [10.836, 10.838, 6.317], [11.12, 6.1, 0.962], [5.656, 3.041, 6.429], [3.885, 3.099, 8.758], [8.095, 4.143, 9.3], [0.316, 6.222, 3.747], [10.794, 3.5, 10.651], [2.514, 1.241, 2.712], [8.411, 9.203, 6.643], [7.526, 9.169, 9.273], [3.266, 2.923, 4.864], [6.097, 9.427, 4.947], [3.563, 9.343, 6.437], [1.506, 8.191, 2.089], [10.345, 3.811, 7.74], [4.484, 0.74, 7.367], [1.877, 1.81, 10.35], [10.52, 8.381, 5.18], [3.426, 7.599, 0.172], [5.943, 7.171, 10.222], [9.8, 10.276, 0.666], [4.837, 0.7, 4.494], [8.818, 10.345, 4.194], [10.457, 5.949, 9.391], [7.94, 6.821, 8.465], [0.828, 3.776, 2.29], [5.685, 5.241, 8.068], [11.095, 1.408, 1.304], [2.045, 4.862, 10.589], [4.403, 0.6, 10.123], [11.032, 8.444, 7.936], [3.421, 6.755, 8.712], [10.153, 3.954, 4.761], [0.633, 10.132, 3.703], [3.616, 9.94, 2.944], [1.051, 7.986, 10.367], [2.292, 0.393, 5.608], [2.432, 10.382, 0.399], [5.809, 7.966, 7.388], [9.019, 7.662, 11.085], [0.27, 1.626, 4.124], [3.165, 4.853, 6.73], [7.109, 0.563, 6.193], [9.895, 8.25, 2.496], [10.555, 6.094, 6.494], [7.985, 4.696, 6.516], [2.16, 10.507, 8.646]], "Si": [[9.719, 4.619, 6.306], [2.263, 3.286, 9.403], [0.525, 4.499, 3.929], [5.103, 7.9, 0.363], [3.315, 0.047, 1.761], [5.181, 6.809, 8.593], [0.071, 6.631, 7.989], [8.09, 1.03, 7.603], [7.681, 7.619, 9.984], [10.584, 6.963, 10.73], [2.688, 0.241, 10.112], [5.242, 10.336, 3.68], [2.151, 3.838, 5.627], [0.944, 2.0, 2.574], [0.745, 2.963, 7.469], [2.346, 6.199, 7.405], [7.004, 3.686, 5.449], [0.751, 9.44, 9.079], [5.022, 8.554, 5.993], [0.249, 6.958, 5.292], [0.739, 0.153, 4.974], [7.306, 2.493, 9.227], [10.191, 9.35, 3.817], [8.927, 8.889, 1.201], [2.082, 9.18, 3.42], [2.57, 6.521, 10.203], [9.873, 2.213, 4.72], [9.884, 4.271, 9.337], [6.38, 9.525, 1.596], [10.292, 1.269, 6.929], [0.656, 4.52, 0.644], [3.218, 1.377, 4.388], [8.291, 0.801, 3.437], [8.063, 10.793, 9.415], [2.961, 8.15, 5.281], [9.509, 0.672, 1.473], [4.563, 4.048, 7.423], [10.268, 10.834, 10.174], [3.082, 10.863, 7.04], [7.549, 1.194, 11.145], [7.458, 8.341, 7.744], [0.16, 1.789, 10.79], [5.331, 0.366, 0.472], [10.188, 9.248, 6.601], [7.424, 5.205, 8.082], [4.903, 1.664, 8.839], [0.111, 7.147, 2.334], [5.495, 1.285, 6.025], [2.088, 8.673, 0.569], [7.609, 10.177, 5.432]]}}, "run_times": ["melt and quenches on learned NEPs in LAMMPS, and an anneal on PET-MAD-S 1.6, 6 runs (98 to 102 atoms): 2,853 to 3,122 s each on 4 vCPUs (Intel Xeon).", "r²SCAN+rVV10 relaxation in VASP, 6 runs (98 to 102 atoms): 451 to 1,208 s each on 16 vCPUs (AMD EPYC, Intel Xeon).", "r²SCAN response to a field in VASP, 4 runs (98 to 102 atoms): 1,047 to 1,929 s each on 16 vCPUs (AMD EPYC, Intel Xeon).", "r²SCAN response to a field in VASP (again, by damped steps, as the Born charges had missed their sum rule), 4 runs (98 to 102 atoms): 3,651 to 7,440 s each on 16 vCPUs (AMD EPYC, Intel Xeon).", "r²SCAN+rVV10 force constants in VASP, 4 runs (98 to 102 atoms): 629 to 1,520 s each on 16 vCPUs (AMD EPYC).", "r²SCAN+rVV10 elastic constants in VASP, 6 runs (98 to 102 atoms): 781 to 1,291 s each on 16 vCPUs (AMD EPYC, Intel Xeon).", "HSE06 levels in VASP, 4 runs (98 to 102 atoms): 107 to 195 s each on 16 vCPUs (AMD EPYC).", "r²SCAN optical spectrum in VASP, 4 runs (98 to 102 atoms): 475 to 552 s each on 16 vCPUs (AMD EPYC)."]}